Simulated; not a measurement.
{"formula": "CoAs2", "space_group": "P2_1/c", "property": "phonon spectrum", "method": {"name": "harmonic phonons by finite displacements in r²SCAN", "program": "The DFT code for the forces and phonopy 4.13 for the interpolation, with our own scripts for the force constants and sums", "known_error": "In our tests of r²SCAN on insulators without moments, the highest optical frequency at Γ, without any longitudinal shift, was typically 1.3% from the measured one (91 crystals) and the entropy at 298 K 1.2% (62), with nine in ten within about 6 and 4%, but one soft polar mode was 30% too low."}, "notes": ["The force constants are from frozen waves at 8 distinct wavevectors, on a superlattice that is at least 11 Å across.", "The sums over the modes are given whether or not the crystal survives to each temperature, and leave out anharmonicity and thermal expansion.", "An instability between the calculated wavevectors could be missed, as could a weak one to a uniform strain.", "The Debye temperature is that of a Debye spectrum with the same mean frequency, and can lie far from the usual one, which rests on the sound waves.", "The dispersion's lines are in the reciprocal axes of the conventional cell, and run from Γ up to the wave that doubles the primitive cell. A point with * is interpolated, which is least sure for the lowest branches, and can make a real mode imaginary. Without the LO–TO splitting, its longitudinal modes may be too low at ζ = 0, and any interpolated point is less sure.", "Wavevectors q are in the reciprocal axes of the conventional cell."], "caution": "Some of these results are doubtful; see the notes after them.", "structure": {"cell": {"a": 5.886, "b": 5.847, "c": 5.937, "beta": 115.78}, "sites": [["Co", "4e", 0.2286, 0.0012, 0.2157], ["As", "4e", 0.1571, 0.1344, 0.8259], ["As", "4e", 0.3459, 0.6324, 0.1335]], "relaxed_in": "r²SCAN", "starting_structure": "a measured one from the Crystallography Open Database"}, "values": {"has_imaginary_modes": false, "highest_frequency_cm-1": 329, "optical_frequencies_at_gamma_cm-1": [106, 107, 147, 148, 148, 154, 159, 170, 195, 198, 199, 200, 209, 230, 231, 239, 245, 250, 250, 251, 262, 267, 267, 270, 272, 274, 278, 278, 281, 310, 310, 310, 323], "frequencies_at_zone_boundary_cm-1": {"q = (1/2, 0, 0)": [65, 92, 94, 98, 155, 161, 164, 167, 171, 171, 173, 173, 174, 178, 187, 188, 207, 218, 228, 248, 252, 253, 259, 267, 267, 274, 276, 285, 286, 288, 289, 301, 309, 316, 322, 327], "q = (0, 0, 1/2)": [80, 80, 98, 98, 157, 157, 167, 167, 172, 172, 172, 172, 175, 175, 190, 190, 211, 211, 235, 235, 257, 257, 261, 261, 272, 272, 275, 275, 288, 288, 298, 298, 309, 309, 327, 327], "q = (0, 1/2, 0)": [91, 91, 109, 109, 139, 139, 153, 153, 170, 170, 172, 172, 176, 176, 191, 191, 204, 204, 237, 237, 250, 250, 257, 257, 268, 268, 280, 280, 291, 291, 293, 293, 308, 308, 324, 324], "q = (1/2, 0, 1/2)": [116, 116, 125, 125, 133, 133, 159, 159, 170, 170, 178, 178, 184, 184, 194, 194, 200, 200, 211, 211, 254, 254, 256, 256, 271, 271, 274, 274, 291, 291, 299, 299, 307, 307, 327, 327], "q = (1/2, 1/2, 0)": [119, 119, 130, 130, 142, 142, 150, 150, 165, 165, 169, 169, 182, 182, 198, 198, 215, 215, 223, 223, 247, 247, 261, 261, 276, 276, 287, 287, 295, 295, 302, 302, 304, 304, 324, 324], "q = (0, 1/2, 1/2)": [121, 121, 126, 126, 144, 144, 147, 147, 165, 165, 170, 170, 190, 190, 190, 190, 216, 216, 224, 224, 247, 247, 259, 259, 280, 280, 280, 280, 293, 293, 301, 301, 310, 310, 323, 323], "q = (1/2, 1/2, 1/2)": [122, 122, 138, 138, 142, 142, 145, 145, 154, 154, 174, 174, 194, 194, 199, 199, 222, 222, 232, 232, 239, 239, 253, 253, 255, 255, 272, 272, 293, 293, 305, 305, 308, 308, 326, 326]}, "dispersion_cm-1": {"(ζ, 0, 0)": {"ζ = 0": [0, 0, 0, 106, 107, 147, 148, 148, 154, 159, 170, 195, 198, 199, 200, 209, 230, 231, 239, 245, 250, 251, 251, 262, 267, 267, 270, 272, 274, 278, 278, 281, 310, 310, 310, 323], "ζ = 1/4*": [42, 54, 93, 104, 113, 149, 151, 156, 158, 165, 172, 187, 189, 191, 193, 208, 218, 227, 233, 249, 250, 250, 256, 263, 267, 267, 278, 280, 281, 282, 285, 287, 309, 311, 318, 326], "ζ = 1/2": [65, 92, 94, 98, 155, 161, 164, 167, 171, 171, 173, 173, 174, 178, 187, 188, 207, 218, 228, 248, 252, 253, 259, 267, 267, 274, 276, 285, 286, 288, 289, 301, 309, 316, 322, 327]}, "(0, ζ, 0)": {"ζ = 0": [0, 0, 0, 106, 107, 147, 148, 148, 154, 159, 170, 195, 198, 199, 200, 209, 230, 231, 239, 245, 250, 251, 251, 262, 267, 267, 270, 272, 274, 278, 278, 281, 310, 310, 310, 323], "ζ = 1/4*": [47, 61, 91, 119, 120, 129, 145, 154, 156, 164, 170, 182, 185, 195, 201, 204, 216, 226, 237, 238, 247, 251, 251, 259, 263, 272, 273, 276, 282, 283, 287, 296, 307, 311, 312, 325], "ζ = 1/2": [91, 91, 109, 109, 139, 139, 153, 153, 170, 170, 172, 172, 176, 176, 191, 191, 204, 204, 237, 237, 250, 250, 257, 257, 268, 268, 280, 280, 291, 291, 293, 293, 308, 308, 324, 324]}, "(0, 0, ζ)": {"ζ = 0": [0, 0, 0, 106, 107, 147, 148, 148, 154, 159, 170, 195, 198, 199, 200, 209, 230, 231, 239, 245, 250, 251, 251, 262, 267, 267, 270, 272, 274, 278, 278, 281, 310, 310, 310, 323], "ζ = 1/4*": [46, 55, 93, 102, 115, 149, 150, 155, 158, 165, 172, 187, 189, 190, 196, 207, 219, 226, 235, 241, 254, 254, 255, 263, 267, 270, 275, 276, 282, 284, 286, 286, 308, 312, 317, 326], "ζ = 1/2": [80, 80, 98, 98, 157, 157, 167, 167, 172, 172, 172, 172, 175, 175, 190, 190, 211, 211, 235, 235, 257, 257, 261, 261, 272, 272, 275, 275, 288, 288, 298, 298, 309, 309, 327, 327]}}, "density_of_states": {"bin_width_cm-1": 20, "percent_of_modes": [0, 0, 0, 1, 2, 5, 6, 8, 12, 10, 6, 6, 10, 11, 10, 9, 5]}, "mean_frequency_cm-1": 219, "mean_frequency_by_element_cm-1": {"Co": 256, "As": 200}, "debye_temperature_of_the_mean_frequency_K": 420, "widest_gap_cm-1": 0, "zero_point_energy_meV_per_atom": 40.7, "vibrational_free_energy_meV_per_atom": {"50 K": 41, "100 K": 39, "200 K": 26, "298 K": 4, "600 K": -107, "1000 K": -313}, "vibrational_entropy_J_per_K_mol_atoms": {"50 K": 1.2, "100 K": 6.3, "200 K": 17.7, "298 K": 26.3, "600 K": 42.8, "1000 K": 55.3}, "isochoric_heat_capacity_J_per_K_mol_atoms": {"50 K": 3.4, "100 K": 12.0, "200 K": 20.2, "298 K": 22.6, "600 K": 24.3, "1000 K": 24.7}, "isochoric_specific_heat_at_298_K_J_per_g_K": 0.325, "mean_on_site_force_constant_N_per_m": {"Co": 242, "As": 194}, "rms_displacement_along_one_axis_at_298_K_Å": {"Co": 0.057, "As": 0.062}, "rms_displacement_along_one_axis_at_0_K_Å": {"Co": 0.035, "As": 0.036}, "rms_displacement_by_axis_at_298_K_Å": {"Co": {"a": 0.057, "b": 0.055, "c": 0.057}, "As": {"a": 0.062, "b": 0.059, "c": 0.062}}}, "measured": ["Measured: standard entropy 92.9 J/(mol K) (298 K)."], "ground_state": {"method": "r²SCAN", "program": "dft", "energy_above_hull_meV_per_atom": 0, "magnetic_order": "none"}, "notes_on_the_results": {"notes": ["No Born charges could be had, so the LO–TO splitting is left out near Γ, and the top of each band of modes may be too low. So may the highest frequency, and any gap between the bands may be too wide or not be real.", "The zone's boundary is listed only where a wave doubles the cell. The softest mode there has 75% of its kinetic energy on As and 25% on Co, and moves the atoms mostly along c. As moves furthest.", "The spectrum has no gap wider than 6 cm⁻¹.", "The remaining notes are on the crystal's structure and ground state.", "In r²SCAN, a gap as narrow as this crystal's is often half the real one, or less."]}, "run_times": {"this_property": ["r²SCAN single point, 82 runs: from 17 s (12 atoms, 288 k-points) to 94 s (24 atoms, 144 k-points) on 16 vCPUs (AMD EPYC), summing to 87 min.", "phonopy, phonon spectrum and thermal properties from given force constants (12 atoms): 2 s on 4 vCPUs (AMD EPYC).", "phonopy, phonon density of states from given force constants (12 atoms): 2 s on 4 vCPUs (AMD EPYC).", "phonopy, phonon dispersion from given force constants (12 atoms): 2 s on 4 vCPUs (AMD EPYC).", "Together these used 23 vCPU-hours."]}}